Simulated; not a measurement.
{"formula": "C12H14Cl2N2OSZn", "space_group": "P-1", "property": "refractive index and optical absorption", "method": {"name": "r²SCAN+rVV10 by independent particles, moved to HSE06's gap, without excitons, local fields, phonons or spin–orbit coupling", "program": "dft", "known_error": "In our tests on three crystals of molecules or rare-gas atoms the refractive index was 6 to 9% too high, partly because their relaxed cells are denser than the measured ones."}, "notes": ["Local fields, which are strong in a molecule or a molecular ion, would lower the index most along its bonds, and can halve the birefringence, though they hardly changed a carbonate's.", "The onsets rest on HSE06's gap, which is too narrow in such crystals, and leave out excitons, which lower a real edge and so take back much of that error, or reverse it. In our two tests, that gap lay 0.3 and 0.4 eV above the measured edge of absorption.", "Coordinates of k are in the reciprocal axes of the conventional cell.", "The remaining notes are on the crystal's structure and ground state.", "In a crystal of molecules, the gap in r²SCAN+rVV10 was typically 35 to 45% narrower than by G₀W₀ in our tests."], "structure": {"cell": {"a": 7.724, "b": 9.402, "c": 9.803, "alpha": 84.29, "beta": 87.11, "gamma": 84.91}, "sites": [["N", "2i", 0.1111, 0.1927, 0.451], ["N", "2i", 0.3248, 0.0061, 0.3311], ["H", "2i", 0.0195, 0.8382, 0.1646], ["H", "2i", 0.0306, 0.6122, 0.5687], ["H", "2i", 0.1225, 0.6194, 0.3194], ["H", "2i", 0.1664, 0.9688, 0.738], ["H", "2i", 0.1491, 0.4318, 0.825], ["H", "2i", 0.2517, 0.8454, 0.9986], ["H", "2i", 0.2985, 0.4301, 0.9572], ["H", "2i", 0.317, 0.8128, 0.639], ["H", "2i", 0.3482, 0.6756, 0.0714], ["H", "2i", 0.3435, 0.5266, 0.7925], ["H", "2i", 0.405, 0.7388, 0.8981], ["H", "2i", 0.4079, 0.2799, 0.7382], ["H", "2i", 0.4599, 0.952, 0.1549], ["H", "2i", 0.4818, 0.351, 0.488], ["Zn", "2i", 0.1945, 0.1988, 0.24], ["C", "2i", 0.0112, 0.2981, 0.5039], ["C", "2i", 0.016, 0.172, 0.7269], ["C", "2i", 0.0393, 0.707, 0.358], ["C", "2i", 0.122, 0.0629, 0.6724], ["C", "2i", 0.1685, 0.0772, 0.533], ["C", "2i", 0.2427, 0.4932, 0.868], ["C", "2i", 0.2852, 0.9704, 0.4647], ["C", "2i", 0.3014, 0.7369, 0.978], ["C", "2i", 0.3527, 0.8416, 0.5323], ["C", "2i", 0.4321, 0.9172, 0.2619], ["C", "2i", 0.4633, 0.7487, 0.4598], ["C", "2i", 0.5043, 0.7872, 0.3225], ["O", "2i", 0.0683, 0.7361, 0.7906], ["S", "2i", 0.1237, 0.6493, 0.9244], ["Cl", "2i", 0.2405, 0.13, 0.0198], ["Cl", "2i", 0.3239, 0.41, 0.2366]], "relaxed_in": "r²SCAN+rVV10", "starting_structure": "a measured one from the Crystallography Open Database"}, "values": {"refractive_index_at_long_wavelengths": 1.78, "electronic_permittivity": 3.16, "refractive_index_at_589_nm": 1.83, "refractive_index_at_589_nm_by_polarisation": {"at 31° from a": 1.61, "at 31° from c": 1.86, "at 45° from b": 2.0}, "birefringence_at_long_wavelengths": 0.325, "birefringence_at_589_nm": 0.385, "abbe_number": 21, "onset_of_direct_absorption_at_1_per_μm_eV": 3.91, "onset_above_band_gap_eV": 0.05, "onset_of_direct_absorption_at_10_per_μm_eV": 4.12, "direct_absorption_at_589_nm_per_μm": 0, "efficiency_of_an_ideal_solar_cell_0.5_μm_thick_by_direct_absorption_percent": 0.1}, "ground_state": {"method": "r²SCAN+rVV10", "program": "dft", "energy_above_hull_meV_per_atom": 222, "magnetic_order": "none"}, "notes_on_the_results": {"notes": ["Every transition is moved up by 0.91 eV, which makes the least direct gap 3.90 eV, as in HSE06. The band gap in HSE06 is 3.86 eV, and without phonons nothing is absorbed between the two.", "The transition across r²SCAN+rVV10's least direct gap, at a point near k = (0.52, 0.06, 0.41), is forbidden or nearly so: its Kane energy 2|p|²/m is under 0.01 eV. The first transition at that point whose mean Kane energy is 1 eV or more lies 0.49 eV higher.", "Some polarisation reaches 1 per μm at 3.90 eV, and at 4.24 eV all of them do, a spread of 0.34 eV. The first polarisation lies at 18° from c and the last at 31° from c, 49° apart.", "Up to 11 eV, the mean ε₂, smoothed by 0.1 eV, has 5 peaks, of which the lowest in energy and the most prominent are 2.8 at 4.2 eV, 2.0 at 4.9 eV, 2.0 at 5.6 eV and 3.0 at 6.5 eV.", "The remaining notes are on the crystal's structure and ground state.", "Its volume ends 6% smaller than in the measured structure from which it began. The calculation leaves out thermal and zero-point expansion."]}, "run_times": {"this_property": ["HSE06 single point with band energies (66 atoms, 18 k-points, bands at 8 k-points): 63 s on 32 vCPUs (Intel Xeon).", "r²SCAN+rVV10 single point with independent-particle optics (66 atoms, 36 k-points, 276 bands, k·p interpolation between the k-points): 1.7 min on 16 vCPUs (Intel Xeon).", "r²SCAN+rVV10 single point with independent-particle optics (66 atoms, 36 k-points, 1 k-point for the optics, 94 empty bands): 58 s on 16 vCPUs (Intel Xeon).", "Together these used 76 vCPU-minutes."]}}